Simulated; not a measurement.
{"formula": "ZrWMo14", "space_group": "Cmmm", "property": "plasma frequency and Fermi velocity", "method": {"name": "r²SCAN", "program": "The DFT code and BoltzTraP2 26.3.1", "known_error": "In our tests on 28 metals, its plasma frequencies missed the measured ones by 13% in the median and were mostly too high, most of all in the magnets Fe and FeSn, at 1.7 and 2.6 times the measured."}, "notes": ["BoltzTraP2 interpolated the bands from 978 irreducible k-points. The sums over the Fermi surface are at 300 K, without spin–orbit coupling. The plasma frequency is Drude's, unscreened. All electrons are taken to have one mean free path λ, which isn't calculated. Correlations that make electrons heavier are left out."], "values": {"plasma_frequency_eV": 7.21, "rms_fermi_velocity_1e5_m_per_s": 8.02, "resistivity_times_mean_free_path_1e-16_ohm_m2": 8.06, "lowest_plasma_frequency_eV": 6.67, "highest_plasma_frequency_eV": 7.48, "resistivity_times_mean_free_path_along_best_axis_1e-16_ohm_m2": 7.56, "resistivity_times_mean_free_path_along_worst_axis_1e-16_ohm_m2": 9.06}, "structure": {"cell": {"a": 6.34, "b": 8.972, "c": 8.969}, "sites": [["Zr", "2a", 0, 0, 0], ["W", "2b", 0.5, 0, 0], ["Mo", "2c", 0.5, 0, 0.5], ["Mo", "2d", 0, 0, 0.5], ["Mo", "4e", 0.25, 0.25, 0], ["Mo", "4f", 0.25, 0.25, 0.5], ["Mo", "8n", 0, 0.2509, 0.2521], ["Mo", "8o", 0.2529, 0, 0.2558]], "relaxed_in": "r²SCAN", "starting_structure": "a calculated one from the Alexandria database"}, "ground_state": {"method": "r²SCAN", "program": "dft", "energy_above_hull_meV_per_atom": 19, "magnetic_order": "none"}, "notes_on_the_results": {"notes": ["The plasma frequency is 7.48 eV along a, 7.45 along b and 6.67 along c, with a root mean square of 7.21. On their own k-mesh, these sums have 0.49 states per eV and atom at the Fermi level.", "The resistivity times λ is 7.56 × 10⁻¹⁶ Ω m² along a, 7.70 along b and 9.06 along c, with a harmonic mean of 8.06."]}, "run_times": {"this_property": ["r²SCAN single point with band energies, 8 runs (16 atoms, 180 k-points): from 14 s (bands at 64 k-points) to 41 s (bands at 320 k-points) on 16 vCPUs (AMD EPYC), summing to 3.8 min.", "BoltzTraP2, band interpolation and Boltzmann transport, 4 runs (16 atoms): from 9 s (19 bands, 64 irreducible k-points) to 22 s (22 bands, 978 irreducible k-points) on 4 vCPUs (AMD EPYC), summing to 59 s.", "Together these used 65 vCPU-minutes."]}}